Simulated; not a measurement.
{"formula": "KLiTeCl6", "space_group": "P312", "property": "effective masses", "method": {"name": "r²SCAN+rVV10 without spin–orbit coupling or phonons, as the bare bands' conductivity masses, averaged over each edge's carriers at 300 K", "program": "The DFT code and BoltzTraP2 26.3.1", "known_error": "We have no test on bands as narrow as its holes', whose masses depend strongly on the functional, and whose real carriers often hop as small polarons, while in our tests the electrons' masses of 12 semiconductors were 8% off HSE06's."}, "notes": ["A carrier's mass is the harmonic mean over directions.", "The distance to the next band is the least at one k-point, among the states within 0.1 eV of the edge.", "Spin–orbit coupling on its heavy atoms can change the masses markedly.", "Coordinates of k are in the reciprocal axes of the conventional cell.", "The remaining notes are on the crystal's structure and ground state.", "The gap of a halide in r²SCAN+rVV10 is typically 25 to 35% too narrow, by our tests.", "With spin–orbit coupling a gap in r²SCAN+rVV10 is usually too narrow, so it needn't be nearer the real one than the gap without."], "values": {"electron_mass_mₑ": 1.7, "electron_masses_by_direction_mₑ": {"in the ab plane": 2.1, "along c": 1.2}, "electron_density_of_states_mass_mₑ": 2.7, "effective_density_of_conduction_states_at_300_K_per_cm3": 1.1e+20, "conduction_bottom_at": "near k = (0.33, 0.33, 0.24)", "distance_to_the_next_conduction_band_eV": 0.23, "hole_mass_mₑ": 13, "hole_masses_by_direction_mₑ": {"in the ab plane": 16, "along c": 9.0}, "hole_density_of_states_mass_mₑ": 19, "effective_density_of_valence_states_at_300_K_per_cm3": 2e+21, "valence_top_at": "near k = (0.33, 0.33, 0.24)", "distance_to_the_next_valence_band_eV": 0.81}, "structure": {"cell": {"a": 6.597, "c": 6.701}, "sites": [["K", "1a", 0, 0, 0], ["Li", "1d", "1/3", "2/3", 0.5], ["Te", "1f", "2/3", "1/3", 0.5], ["Cl", "6l", 0.3687, -0.0005, 0.7185]], "relaxed_in": "r²SCAN+rVV10", "starting_structure": "a calculated one from the Alexandria database"}, "ground_state": {"method": "r²SCAN+rVV10", "program": "dft", "energy_above_hull_meV_per_atom": 26, "magnetic_order": "none"}, "run_times": {"this_property": ["r²SCAN+rVV10 single point with band energies, 2 runs (9 atoms, 4×4×4 k-mesh): 8 s (bands at 2 k-points) and 22 s (bands at 40 k-points) on 4 vCPUs (Intel Xeon).", "r²SCAN+rVV10 single point with band energies, 4 runs (9 atoms, 4×4×4 k-mesh): from 6 s (bands at 227 k-points) to 36 s (bands at 320 k-points) on 16 vCPUs, summing to 63 s.", "BoltzTraP2, band interpolation and Boltzmann transport (9 atoms, 4 bands, 334 irreducible k-points): 6 s on 4 vCPUs (AMD EPYC).", "Together these used 19 vCPU-minutes."]}}